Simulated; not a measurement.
{"formula": "Co3GaAl2", "space_group": "P4/mmm", "property": "vacancy", "of": {"defect": "Al vacancy", "ends_as": "Co on Al's site beside a vacancy of Co", "charge": 0}, "method": {"name": "r²SCAN supercell, relaxed in a fixed cell", "program": "dft", "known_error": "In 25 pure metals the vacancy's energy was 0.3 eV from the measured one on average and up to 1.1 eV off; no alloy or metallic compound was checked, and of magnetic compounds only two oxides, whose O vacancies were 0.3 and 0.9 eV too high."}, "notes": ["It is in an antiferromagnetic supercell of 72 atoms that repeats every 9.4 Å.", "In the compound the chemical potential of Al is at most its element's, and wherever it is lower, the vacancy costs less by as much.", "The remaining notes are on the crystal's structure and ground state.", "r²SCAN can give a metal moments that are too large, or that the real one lacks, and can choose the wrong order."], "caution": "The crystal's structure or ground state is in some doubt; see the notes after the results.", "values": {"formation_energy_with_its_atom_put_in_its_element_eV": 2.96, "the_same_with_no_atom_moved_eV": 3.59, "element_as": "fcc Al (space group Fm-3m)", "change_of_net_moment_muB": 2.2}, "structure": {"cell": {"a": 2.858, "c": 8.432}, "sites": [["Co", "1a", 0, 0, 0], ["Co", "2g", 0, 0, 0.3333], ["Ga", "1d", 0.5, 0.5, 0.5], ["Al", "2h", 0.5, 0.5, 0.1656]], "relaxed_in": "r²SCAN", "starting_structure": "a calculated one from the Alexandria database"}, "ground_state": {"method": "r²SCAN", "program": "dft", "energy_above_hull_meV_per_atom": 0, "magnetic_order": "antiferromagnetic"}, "notes_on_the_results": {"notes": ["Relaxing moves the nearest atoms: 8 Co by between 2.39 Å inwards and 0.02 Å outwards; 5 Al by 0.04 Å inwards on average; 1 Ga by under 0.01 Å. One Co atom moves into the empty site and leaves its own, so the defect is an antisite beside a vacancy of Co. The distances that shorten by 0.4 Å or more, to under 3.6 Å, are 1 Co–Co from 2.90 to 2.44 Å, 3 Co–Co from 4.02 to 2.47 Å, 1 Co–Co from 4.92 to 2.49 Å, 1 Co–Ga from 4.68 to 2.84 Å, 1 Al–Co from 4.68 to 2.85 Å and 1 Al–Co from 4.78 to 2.95 Å.", "A learned potential (PET-OMat) gave DFT its first guess. It also pushed the atoms around this vacancy to look for other minima, and the lowest that it reached in that way led DFT to the form that counts. Such a search can miss a still lower one. Also relaxed: the same site from its first guess, 0.55 eV higher (its largest move is Ga's 0.06 Å). That comparison is only on the relaxation's coarser k-points.", "The remaining notes are on the crystal's structure and ground state.", "In its magnetic order, a distortion strains the crystal by up to 1.6%, which is averaged out in the structure that is given."]}, "run_times": {"this_property": ["The learned potential PET-OMat, relaxations of a supercell with a vacancy (71 atoms, 1 defect position): 35 s on 16 vCPUs (AMD EPYC).", "r²SCAN relaxation in a fixed cell, 3 runs (3×3×3 k-mesh, spin-polarised, 4 steps): from 2.9 min (71 atoms) to 6.9 min (72 atoms) on 16 vCPUs (Intel Xeon), summing to 15 min.", "r²SCAN single point, 3 runs (spin-polarised): from 2.0 min (12 atoms, 1,080 k-points) to 29 min (71 atoms, 180 k-points) on 16 vCPUs (Intel Xeon), summing to 34 min.", "r²SCAN single point (12 atoms, 162 k-points, spin-polarised): 34 s on 4 vCPUs (Intel Xeon).", "Together these used 13 vCPU-hours.", "Its runs, timed or not, include those on the perfect crystal, but not any shared ones behind its element's energy."]}}